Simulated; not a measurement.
{"formula": "La6Se5", "space_group": "C2/m", "property": "orbital make-up of the electronic states", "method": {"name": "r²SCAN+rVV10, with Löwdin's projections of the states", "program": "our DFT code", "known_error": "In our tests on 61 crystals, our DFT code and VASP agreed within 0.05 eV on a centre and 1 point on a share nine times in ten, but another choice of orbitals often changes a share by 10 to 60% of itself, and typically moves a centre by 0.1 eV, or by 0.3 for an early metal's d and 0.7 for a metal's p."}, "notes": ["Our DFT code projects the states on free atoms' orbitals, made orthogonal by Löwdin's method, and our own script averages over energy, so counts and shares are approximate.", "A shell's centre is the mean energy of the middle 80% of its filled states, over all its element's atoms, and its marks are the means around their 10% and 90% points. Its count includes its share of the bonds, so a formally empty shell has one too.", "Energies are from the Fermi level, and states are counted down to −12 eV, or −17 for La 5d and Se 4p. A shell may have gaps between its marks, so its centre is a mean and needn't be a level. Weight in a distant band can pull a mark far out, and the centre too.", "Densities of states are of both spins, and are converged to about 5%, except beside narrow peaks and in dips. Those at the Fermi level are averaged over about 0.1 eV, so beside a steep edge they take in its tail.", "The rest of the states lies in shells that aren't named, such as most elements' outer s, or in no orbital, as between the atoms. Most metals' empty p shells aren't projected on, so their neighbours' counts and shares take in part of that weight.", "The d shell of La is wide enough to take in part of the neighbours' states, so its weight in the filled states and at the Fermi level can be too high.", "The f shell of La is empty in the free atom, so its count is mixed in from other states, and its weight in the filled states and at the Fermi level depends much on the projection.", "These states are calculated without spin–orbit coupling, which would split Se 4p."], "values": {"filled_shells": {"La 5d": {"electrons_per_atom": 2.1, "centre_eV": -2.74, "lower_mark_eV": null, "upper_mark_eV": -0.3}, "La 4f": {"electrons_per_atom": 0.2, "centre_eV": -2.32, "lower_mark_eV": -4.7, "upper_mark_eV": -0.1}, "Se 4p": {"electrons_per_atom": 4.4, "centre_eV": -4.44, "lower_mark_eV": -5.2, "upper_mark_eV": -3.8}}, "states_at_the_fermi_level_per_eV_per_atom": 0.61, "mean_states_per_eV_per_atom_in_ranges_from_the_fermi_level": {"−1.5 to 0 eV": 0.48, "−0.3 to 0 eV": 0.5, "0 to 0.3 eV": 0.77, "0 to 1.5 eV": 1.41}, "shares_at_the_fermi_level_percent": {"La 5d": 74, "La 4f": 15, "Se 4p": 5, "the rest": 6}, "states_at_the_fermi_level_per_eV_per_atom_of_its_element": {"La 5d": 0.83, "La 4f": 0.16, "Se 4p": 0.06}}, "structure": {"cell": {"a": 7.43, "b": 12.809, "c": 7.399, "beta": 109.49}, "sites": [["La", "4i", 0.2504, 0, 0.7545], ["La", "8j", 0.2498, 0.1677, 0.2492], ["Se", "2a", 0, 0, 0], ["Se", "4g", 0, 0.3316, 0], ["Se", "4h", 0, 0.1655, 0.5]], "relaxed_in": "r²SCAN+rVV10", "starting_structure": "a calculated one from the Alexandria database"}, "ground_state": {"method": "r²SCAN+rVV10", "program": "our DFT code", "energy_above_hull_meV_per_atom": 48, "magnetic_order": "none"}, "notes_on_the_results": {"notes": ["Part of La 5d lies far down, among the s bands, which pull its lower mark down to −8.2 eV, so that isn't given as a value.", "Within 1.5 eV of the Fermi level the density of states, per eV and atom and averaged over about 0.1 eV, is highest (6.05) at the upper end of that range. Within 1.5 eV of the Fermi level it is lowest (0.095) at the lower end of that range."]}, "run_times": {"this_property": ["Our DFT code, r²SCAN+rVV10 single point with density of states (11 atoms, 180 k-points, 1,210-point k-mesh for the density of states): 63 s on 16 vCPUs (AMD EPYC)."]}}